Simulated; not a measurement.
{"formula": "Ag3SnF8", "space_group": "C222", "property": "relaxed structure and formation energy", "method": {"name": "r²SCAN", "program": "dft", "known_error": "On oxides and halides in our tests, it missed measured formation enthalpies by 0.07 eV per atom and volumes by 1% on average. Its competing phases and elements may have used any of our builds. Put on one zero, their energies agreed within 0.13 meV per atom in nine of ten, but about one magnetic run in fifty ended in another state."}, "notes": ["The values with spin–orbit coupling rest on a further run, with no atom moved and the spins started along c. All the others leave it out.", "The hull is built from a list of measured and predicted phases of these elements, in the same method. Most of those were relaxed by a learned potential and then loosely by DFT, which in a few left the potential's cell as it was.", "In our tests the cohesive energies of 22 transition metals missed by 0.4 eV per atom on average, and a compound carries its elements' errors in proportion.", "A label such as Ag1 counts that element's sites, in the structure's order.", "The formation energy is relative to fcc Ag, grey Sn and F₂ molecules.", "Our list of phases has no other structure of this formula, so none was compared.", "Without a U, r²SCAN can turn an insulating oxide or halide with moments into a metal.", "r²SCAN can give a metal moments that are too large, or that the real one lacks, and can choose the wrong order."], "caution": "Some of these results are doubtful; see the notes after them.", "structure": {"cell": {"a": 5.629, "b": 10.987, "c": 6.924}, "sites": [["Ag", "2a", 0, 0, 0], ["Ag", "4k", 0.25, 0.25, 0.7625], ["Sn", "2d", 0, 0, 0.5], ["F", "4g", 0, 0.193, 0], ["F", "4h", 0, 0.1826, 0.5], ["F", "8l", 0.2402, 0.0126, 0.7056]], "relaxed_in": "r²SCAN", "before_relaxation": {"source": "a calculated one from the Alexandria database", "space_group": "C222", "cell": {"a": 5.731, "b": 11.211, "c": 7.026}, "sites": [["Ag", "2a", 0, 0, 0], ["Ag", "4k", 0.25, 0.25, 0.7632], ["Sn", "2d", 0, 0, 0.5], ["F", "4g", 0, 0.1939, 0], ["F", "4h", 0, 0.1824, 0.5], ["F", "8l", 0.2406, 0.0131, 0.705]]}}, "values": {"formation_energy_eV_per_atom": -1.814, "energy_above_hull_meV_per_atom": 69, "cohesive_energy_eV_per_atom": 3.39, "band_gap_eV": 0.0, "states_at_fermi_level_per_eV_per_atom": 0.44, "unenhanced_sommerfeld_coefficient_mJ_per_K2_per_mol_of_atoms": 1.04, "density_g_per_cm3": 4.61, "volume_Å3_per_atom": 17.84, "magnetic_order": "ferromagnetic", "kind_of_order_is_decided_in_this_method": false, "net_moment_μB_per_formula_unit": 1.0, "formation_energy_with_spin_orbit_eV_per_atom": -1.811, "band_gap_with_spin_orbit_eV": 0.0, "states_at_fermi_level_with_spin_orbit_per_eV_per_atom": 0.44, "dimensions_of_bonding": 3, "is_polar": false, "nearest_neighbours_Å": {"Sn–F": 1.97, "Ag–F": 2.12}, "neighbours": {"Ag1": "6 F (2 at 2.12 and 4 at 2.45 Å, the nearest two 180° apart)", "Ag2": "6 F (2 at 2.25, 2 at 2.42 and 2 at 2.64 Å)", "Sn": "6 F (4 at 1.97 and 2 at 2.01 Å) [SnF₆ octahedron, angles 86 to 94°]", "F1": "3 Ag (1 at 2.12 and 2 at 2.25 Å)", "F2": "1 Sn at 2.01 Å and 2 Ag at 2.42 Å", "F3": "1 Sn at 1.97 Å and 2 Ag at 2.45 and 2.64 Å"}, "shortest_distances_of_other_pairs_Å": {"Ag–Sn": 3.46, "Ag–Ag": 3.5}, "lowest_mixture_of_other_formulas": [{"formula": "Ag2SnF6", "space_group": "C2/m", "share_of_atoms": 0.75, "formation_energy_eV_per_atom": -2.068, "structure_is_from": "our own calculations"}, {"formula": "AgF2", "space_group": "Pbca", "share_of_atoms": 0.25, "formation_energy_eV_per_atom": -1.328, "structure_is_from": "the Materials Project"}], "energy_above_that_mixture_meV_per_atom": 69}, "notes_on_the_results": {"notes": ["DFT reaches this structure both by itself and after a learned potential has taken the relaxation's first steps. No distortion of lower symmetry was looked for, except any that an order of spins or orbitals brings, so the crystal may be unstable against one.", "The states at the Fermi level are averaged over about 0.1 eV. Its bands overlap so little that this average may be what gives it most of them, so they and the Sommerfeld coefficient are only rough.", "In a separate calculation of its elastic constants at 0 K, a strain lowered the structure's energy, so it came out mechanically unstable. These values are for it undistorted.", "Through its 6 F, Ag1 shares edges with 4 Ag and 2 Sn. Through its 6 F, Ag2 shares edges with 2 Ag and 2 Sn, and corners with 4 Ag (Ag–F–Ag 144 to 148°). Through its 6 F, Sn shares edges with 6 Ag.", "The magnetic order is undecided, since the lowest states are too close to rank with confidence.", "Any gap is under 0.05 eV, as the valence and conduction bands touch or nearly do. They are at most 0.01 eV apart."]}, "run_times": {"relaxation_and_ground_state": ["The learned potential PET-MAD, first guess at the structure, which DFT may not use (12 atoms): 13 s on 4 vCPUs (Intel Xeon).", "r²SCAN single point, 5 runs (12 atoms): from 15 s (144 k-points, light settings) to 34 s (144 k-points, spin-polarised, light settings) on 4 vCPUs (AMD EPYC), summing to 1.9 min.", "r²SCAN single point, 10 runs (spin-polarised): from 16 s (24 atoms, 72 k-points, light settings) to 44 s (24 atoms, 240 k-points) on 16 vCPUs (AMD EPYC), summing to 4.0 min.", "r²SCAN relaxation, 3 runs (spin-polarised): from 20 s (12 atoms, 72 k-points, 6 steps) to 81 s (24 atoms, 240 k-points, 6 steps) on 16 vCPUs (AMD EPYC), summing to 2.5 min.", "r²SCAN single point with band energies, 2 runs (12 atoms, 480 k-points, spin-polarised): 30 s (bands at 4 k-points) and 40 s (bands at 195 k-points) on 16 vCPUs (AMD EPYC).", "r²SCAN single point with density of states (12 atoms, 90 k-points, 720-point k-mesh for the density of states, spin-polarised): 31 s on 16 vCPUs (AMD EPYC).", "r²SCAN+SOC single point with density of states (12 atoms, 90 k-points, 720-point k-mesh for the density of states): 4.2 min on 16 vCPUs (AMD EPYC).", "Together these used 3.5 vCPU-hours."]}}